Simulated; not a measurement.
{"formula": "Sr6YAl(BO3)6", "space_group": "R-3", "property": "point defect", "of": {"defect": "N on O's site", "site": ["O", "18f", 0.0312, 0.8701, 0.151]}, "method": {"name": "r²SCAN supercell at one k-point, searched from several starting structures in PBEsol, relaxed in VASP, given its energies by single points in our DFT code, corrected for its size, and set against HSE06's band edges", "program": "VASP 6.6.1 for the supercells' structures, with our DFT code for their energies, our DFT code for the band edges and the permittivity, and pydefect 0.10.1 for the correction", "known_error": "Twenty-four acceptors' levels were 0.26 eV from measured ones on average, and mostly too deep; formation energies were 0.5 eV off for Schottky and Frenkel pairs, nearly all in halides, and a like calculation of neutral oxygen vacancies was 0.8 eV off. All those tests but the oxygen vacancies' had VASP's energies for the supercells, and not our DFT code's. The cells weren't relaxed again in our DFT code, which would usually change the energies only slightly. A capture's relaxation and emission peak are more sensitive to that."}, "notes": ["The remaining notes are on the crystal's structure and ground state.", "The gap in r²SCAN is typically 20 to 30% too narrow, by our tests."], "caution": "Some of these results are doubtful; see the notes after them.", "structure": {"cell": {"a": 12.164, "c": 9.089}, "sites": [["Sr", "18f", 0.042, 0.4725, 0.3045], ["Y", "3a", 0, 0, 0], ["Al", "3b", 0, 0, 0.5], ["B", "18f", 0.0573, 0.1901, 0.244], ["O", "18f", 0.0088, 0.2633, 0.195], ["O", "18f", 0.0312, 0.8701, 0.151], ["O", "18f", 0.0413, 0.1494, 0.3884]], "relaxed_in": "r²SCAN", "starting_structure": "a calculated one from the Materials Cloud three-dimensional crystals database, as copied in the data set Massive Atomic Diversity"}, "values": {"host_band_gap_eV": 6.82, "stable_charges": [1, 0, -1], "transition_levels": [{"charges": "+1/0", "above_valence_band_eV": null, "below_conduction_band_eV": null}, {"charges": "0/-1", "above_valence_band_eV": 2.89, "below_conduction_band_eV": 3.93}], "formation_energy_with_fermi_level_at_valence_band_top_eV": {"+1": null, "0": 2.54, "-1": 5.44}, "formation_energy_with_fermi_level_in_mid_gap_eV": 2.03, "growth_for_these_energies": {"favours_the_defect": "most", "chemical_potentials_from_elements_at_0_K_eV": {"N": -1.03, "O": -3.66}, "in_equilibrium_with": ["N₂ gas at 1000 K and 1 bar", "solid Sr₃(BO₃)₂ from the Materials Project", "solid BN from the Materials Project", "solid YAlO₃ from the Materials Project"]}, "unpaired_electrons": {"+1": null, "0": 1, "-1": 0}, "capture_of_a_carrier": {"charge_before": 0, "captures": "electron", "zero_phonon_line_eV": 3.93, "relaxation_energy_eV": 1.18, "mean_phonon_energy_meV": 81, "huang_rhys_factor": 14.6, "classical_barrier_to_nonradiative_capture_eV": 1.61, "emission_peak_if_radiative_eV": 2.75, "emission_width_at_300_K_eV": 0.76}}, "ground_state": {"method": "r²SCAN", "program": "our DFT code", "energy_above_hull_meV_per_atom": 0, "magnetic_order": "none"}, "notes_on_the_results": {"notes": ["Charges from +1 to −1 were calculated, in a supercell of 128 atoms whose images lie 12.2 Å apart. There, at one mean-value k-point, away from Γ, VASP relaxed eleven defect structures with PBEsol, and then, with r²SCAN, the best at each charge that the defect held. A relaxation stops, often at its first step in the second functional, once it is predicted to gain under 4 meV more in the first or 8 meV in the second, and that gain is counted. One that runs out of steps may have up to 50 meV left. The size correction (after Kumagai and Oba) uses a static permittivity of 10.1 to 10.4 by axis. Of three sites it is on the one that is lowest at a charge of −1, by 0.00 and 0.24 eV in PBEsol. Its other charges were started only there, and on another site its levels may differ.", "Aligned by the mean electrostatic potential, HSE06's valence-band top lies 0.85 eV below r²SCAN's, and its conduction-band bottom 0.22 eV above r²SCAN's, whose gap is 5.75 eV with the supercell's settings. Unless it is said below, a deep level stays put while those edges move, so its depth changes by that edge's shift.", "The formation energies and levels are from single points in our DFT code with r²SCAN, at the same k-point, on the structures that VASP relaxed: the perfect cell's and the defect's at charges of +1, 0 and −1. The elements' energies are our DFT code's too, as the chemical potentials are. The structures, the spins, the orbitals that decide which states count and the relaxation that follows a capture are VASP's. So are r²SCAN's own gap and band edges above, and the energy by which the perfect crystal traps a carrier, which therefore compares only roughly with the energies here.", "At a charge of −1, it has 1 B at 1.42 Å and 1 Y at 2.18 Å, where O had 1 B at 1.39 Å and 1 Y at 2.26 Å. At a charge of 0, with one unpaired electron and 73% of the atoms' spin on one N, it has 1 B at 1.43 Å, where O had 1 B at 1.39 Å. At a charge of +1, it has 1 B at 1.39 Å, where O had 1 B at 1.39 Å, and lies 0.3 Å off the site.", "At a charge of 0 the defect can capture an electron from the conduction-band bottom, which frees 3.93 eV. The atoms then move, by 2.6 amu^½ Å in mass-weighted distance, and give 1.18 eV to phonons, so the emission peaks at 2.75 eV. Of that relaxation, 0.39 eV is the correction for the cell's size, mostly for the ions' polarisation beyond it. The motion and its forces are only those within the cell. By the forces that set off that motion, the phonons' mean energy is 81 meV, and so the Huang–Rhys factor is 15. That makes the band 0.72 eV wide at half its height in the cold, and 0.76 eV at 300 K. The two states' parabolas cross 1.6 eV up, which is the classical barrier to capture without light. Any error in HSE06's gap passes into these energies. Stiff modes rule the phonons' mean energy, so the Huang–Rhys factor is a lower bound. The electron is taken from its band's edge, though by this method it first traps itself in this crystal, by 1.00 eV, which would lower the zero-phonon line by as much. In our tests in GaN, this method's emission peaks were 0.15 to 0.9 eV too low.", "N₂ and O₂ are taken as no richer than at 1000 K and 1 bar, and all else is at 0 K. With the Fermi level less than 1.38 eV below the conduction-band bottom its energy is below zero, so it would form until it had pushed the Fermi level back.", "By this method, the last hole at a charge of +1 is bound hardly more deeply, if at all, than one that traps itself in the perfect crystal, which gains 0.98 eV with its self-interaction avoided. So it may belong or pass to the host, and that charge may not be stable. Only the nearest neighbours are listed, so longer bonds may be left out. HSE06 often makes so wide a gap too narrow, by a few tenths of an eV or, in the widest, by over 2 eV, so levels may lie further from one edge or both than is given, and one just inside the true gap may be missed. The edges' error also passes into the formation energies of charged states, and of those with a shallow or localised carrier.", "With two or more holes, this defect may have a lower structure than the search found, since the atoms around it can then bond or move in more ways than were tried. So the values that this is likeliest to change aren't given, and the others are for the structures that were found."]}, "run_times": {"this_property": ["Our DFT code, r²SCAN single point, 5 runs: from 13 s (32 atoms, 3×3×3 k-mesh) to 2.0 min (128 atoms, 1 k-point, spin-polarised) on 4 vCPUs, summing to 6.8 min.", "Our DFT code, HSE06 single point with band energies (32 atoms, 3×3×3 k-mesh, bands at 1 k-point): 1.7 min on 16 vCPUs (Intel Xeon).", "Our DFT code, r²SCAN single point with band energies (32 atoms, 4×4×4 k-mesh, bands at 4 k-points): 12 s on 16 vCPUs (Intel Xeon).", "Our DFT code, r²SCAN DFPT Γ-point phonons, permittivity and Born charges with their ground state (32 atoms, 3×3×3 k-mesh, further k-points of its own for the field's response): 59 s on 16 vCPUs (AMD EPYC).", "pydefect, finite-size charge corrections, 12 runs: 2 to 3 s each on 4 vCPUs, summing to 29 s.", "Its runs, timed or not, include those on the perfect crystal, and any on an element, but not those behind its hull of competing phases."]}}